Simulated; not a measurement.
{"series": "On fluorides and fluorinated surfaces, SiF₃Cl hands one Cl to a metal atom, and leaves with one of the surface's halogen atoms", "what_changes": "the surface", "about": "These values are gathered from the members' own records, and the series may have further members that aren't given here. A pair of members is compared in the methods that have both. The methods disagree on it if two put it in opposite orders, each by more than any stated margin, and it's otherwise too close to tell if one is within that margin. Signs are counted likewise. A percentage is null where the mean size is within the margin. Agreement between methods doesn't show that they're right.", "quantities": [{"quantity": "the barrier from the lowest earlier minimum on the surface to the saddle, in eV", "methods_and_checks": ["A model of a step in thermal atomic layer etching. Materials and reagents are varied systematically, so this pair needn't be a known or workable etch. A star marks what is bound to the surface. Each gas is the one written molecule, though some would condense or form dimers, as those of Al and Ga do strongly. Plane-wave PAW DFT on slabs in the DFT code, with no zero-point terms. A learned potential proposed the structures, r²SCAN+rVV10 converged them, and any other method is a single point on those. This sort missed our check against the temperatures at which chlorosilanes begin to exchange Cl for F on fluoride powders, which tests only an order. Over 14 cases, the path's highest point over the free reagent in r²SCAN+rVV10 put 16 of 22 like pairs (73%) in the measured order, where the mark was 75% and chance gives 50%. No other reagent or sort of surface was tested. Si(CH₃)₄, which doesn't react, lay above SiCl₄ on 5 of the 5 fluorides that have both values, where the mark was 5 of 6. No single step's measured barrier was found. RPBE has no dispersion term, so can put a state that dispersion binds, as it does a large adsorbed molecule, far too high. The methods' agreement is therefore also counted without it. A search with twice the effort and another seed led DFT to a highest saddle or a product over 0.1 eV lower in 8 of 28 repeated cases (by up to 1.19 eV), and to another sort of outcome in 3. On bare oxides alone, it found a lower one in 4 of 7. "], "members": [{"member": "LiF(100)", "note": "F* + SiF₃Cl → Cl* + SiF₄. Si goes to a bridging F that isn't bonded to that Li atom. In r²SCAN+rVV10 another proposed path, which wasn't followed, has a saddle 0.6 eV lower. Its own record lists a doubt.", "r²SCAN+rVV10": 0.64, "HSE06-D3(BJ)": 0.62, "rev-vdW-DF2": 0.7, "RPBE": 0.86, "ωB97M-V": 0.65}, {"member": "fluorinated wurtzite ZnO(10-10), with 11.9 F per nm²", "note": "F* + SiF₃Cl → Cl* + SiF₄. Si goes to a bridging F that isn't bonded to that Zn atom. The Si–F bond is already made at the path's start, so its saddle is only a later part's, and an earlier one may lie higher. The path starts after a move of one of the surface's F, whose barrier is unknown. It's on the prepared surface, which can rebuild to a lower form. Its own record lists a doubt.", "r²SCAN+rVV10": 0.67, "HSE06-D3(BJ)": 0.58, "rev-vdW-DF2": 0.46, "RPBE": 0.19, "ωB97M-V": 0.65}, {"member": "fluorinated β-Ga₂O₃(010), with 11.6 F per nm²", "note": "F* + SiF₃Cl → Cl* + SiF₄. Si goes to a terminal F that isn't bonded to that Ga atom. The Si–F bond forms before the path's start. A rough scan in DFT found no higher saddle on the way into that adduct. Once the gas had left, the ligand moved to another atom. It's on the prepared surface, which can rebuild to a lower form. Its own record lists a doubt. It counts from the gas bound at another site.", "r²SCAN+rVV10": 0.47, "HSE06-D3(BJ)": 0.48, "rev-vdW-DF2": 0.45, "RPBE": 0.52, "ωB97M-V": 0.48}], "agreement": {"margin": 0.03, "all methods but RPBE": {"on_each_member's_sign": {"agree": 3, "disagree": 0}, "on_each_pair's_order": {"agree": 1, "disagree": 0, "too_close_to_tell": 2}}, "all methods": {"on_each_member's_sign": {"agree": 3, "disagree": 0}, "on_each_pair's_order": {"agree": 1, "disagree": 1, "too_close_to_tell": 1}}, "HSE06-D3(BJ) against r²SCAN+rVV10": {"on_each_member's_sign": {"agree": 3, "disagree": 0}, "on_each_pair's_order": {"agree": 2, "disagree": 0, "too_close_to_tell": 1}, "mean_difference": -0.0333, "mean_absolute_difference_as_percent_of_the_mean_size": 6.7, "mean_absolute_difference_in_changes_between_members_as_percent_of_their_mean_size": 50.0}, "rev-vdW-DF2 against r²SCAN+rVV10": {"on_each_member's_sign": {"agree": 3, "disagree": 0}, "on_each_pair's_order": {"agree": 1, "disagree": 0, "too_close_to_tell": 2}, "mean_difference": -0.0567, "mean_absolute_difference_as_percent_of_the_mean_size": 16.3, "mean_absolute_difference_in_changes_between_members_as_percent_of_their_mean_size": 135.0}, "ωB97M-V against r²SCAN+rVV10": {"on_each_member's_sign": {"agree": 3, "disagree": 0}, "on_each_pair's_order": {"agree": 2, "disagree": 0, "too_close_to_tell": 1}, "mean_difference": 0.0, "mean_absolute_difference_as_percent_of_the_mean_size": 2.2, "mean_absolute_difference_in_changes_between_members_as_percent_of_their_mean_size": 15.0}, "RPBE against r²SCAN+rVV10": {"on_each_member's_sign": {"agree": 3, "disagree": 0}, "on_each_pair's_order": {"agree": 1, "disagree": 1, "too_close_to_tell": 1}, "mean_difference": -0.07, "mean_absolute_difference_as_percent_of_the_mean_size": 42.1, "mean_absolute_difference_in_changes_between_members_as_percent_of_their_mean_size": 350.0}}}, {"quantity": "the largest rise on the whole way from the reactants to the products, any desorption included, in eV", "methods_and_checks": ["A model of a step in thermal atomic layer etching. Materials and reagents are varied systematically, so this pair needn't be a known or workable etch. A star marks what is bound to the surface. Each gas is the one written molecule, though some would condense or form dimers, as those of Al and Ga do strongly. Plane-wave PAW DFT on slabs in the DFT code, with no zero-point terms. A learned potential proposed the structures, r²SCAN+rVV10 converged them, and any other method is a single point on those. This sort missed our check against the temperatures at which chlorosilanes begin to exchange Cl for F on fluoride powders, which tests only an order. Over 14 cases, the path's highest point over the free reagent in r²SCAN+rVV10 put 16 of 22 like pairs (73%) in the measured order, where the mark was 75% and chance gives 50%. No other reagent or sort of surface was tested. Si(CH₃)₄, which doesn't react, lay above SiCl₄ on 5 of the 5 fluorides that have both values, where the mark was 5 of 6. No single step's measured barrier was found. RPBE has no dispersion term, so can put a state that dispersion binds, as it does a large adsorbed molecule, far too high. The methods' agreement is therefore also counted without it. A search with twice the effort and another seed led DFT to a highest saddle or a product over 0.1 eV lower in 8 of 28 repeated cases (by up to 1.19 eV), and to another sort of outcome in 3. On bare oxides alone, it found a lower one in 4 of 7. "], "members": [{"member": "LiF(100)", "note": "F* + SiF₃Cl → Cl* + SiF₄. Si goes to a bridging F that isn't bonded to that Li atom. In r²SCAN+rVV10 another proposed path, which wasn't followed, has a saddle 0.6 eV lower. Its own record lists a doubt.", "r²SCAN+rVV10": 0.64, "HSE06-D3(BJ)": 0.62, "rev-vdW-DF2": 0.7, "RPBE": 1.33, "ωB97M-V": 0.65}, {"member": "fluorinated wurtzite ZnO(10-10), with 11.9 F per nm²", "note": "F* + SiF₃Cl → Cl* + SiF₄. Si goes to a bridging F that isn't bonded to that Zn atom. The Si–F bond is already made at the path's start, so its saddle is only a later part's, and an earlier one may lie higher. The path starts after a move of one of the surface's F, whose barrier is unknown. It's on the prepared surface, which can rebuild to a lower form. Its path ends far above the lowest product."}, {"member": "fluorinated β-Ga₂O₃(010), with 11.6 F per nm²", "note": "F* + SiF₃Cl → Cl* + SiF₄. Si goes to a terminal F that isn't bonded to that Ga atom. The Si–F bond forms before the path's start. A rough scan in DFT found no higher saddle on the way into that adduct. Once the gas had left, the ligand moved to another atom. It's on the prepared surface, which can rebuild to a lower form. In r²SCAN+rVV10 it is the leaving molecule's desorption (with any later settling of the surface), after the exchange, from the most strongly bound state that a separate search found, into which no path was calculated. Along the path alone it's 0.47 eV. Its own record lists a doubt.", "r²SCAN+rVV10": 0.75, "HSE06-D3(BJ)": 0.52, "rev-vdW-DF2": 0.45, "RPBE": 0.96, "ωB97M-V": 0.67}], "agreement": {"margin": 0.03, "all methods but RPBE": {"on_each_member's_sign": {"agree": 2, "disagree": 0}, "on_each_pair's_order": {"agree": 0, "disagree": 1}}, "all methods": {"on_each_member's_sign": {"agree": 2, "disagree": 0}, "on_each_pair's_order": {"agree": 0, "disagree": 1}}, "HSE06-D3(BJ) against r²SCAN+rVV10": {"on_each_member's_sign": {"agree": 2, "disagree": 0}, "on_each_pair's_order": {"agree": 0, "disagree": 1}, "mean_difference": -0.125, "mean_absolute_difference_as_percent_of_the_mean_size": 18.0, "mean_absolute_difference_in_changes_between_members_as_percent_of_their_mean_size": 190.9}, "rev-vdW-DF2 against r²SCAN+rVV10": {"on_each_member's_sign": {"agree": 2, "disagree": 0}, "on_each_pair's_order": {"agree": 0, "disagree": 1}, "mean_difference": -0.12, "mean_absolute_difference_as_percent_of_the_mean_size": 25.9, "mean_absolute_difference_in_changes_between_members_as_percent_of_their_mean_size": 327.3}, "ωB97M-V against r²SCAN+rVV10": {"on_each_member's_sign": {"agree": 2, "disagree": 0}, "on_each_pair's_order": {"agree": 0, "disagree": 0, "too_close_to_tell": 1}, "mean_difference": -0.035, "mean_absolute_difference_as_percent_of_the_mean_size": 6.5, "mean_absolute_difference_in_changes_between_members_as_percent_of_their_mean_size": 81.8}, "RPBE against r²SCAN+rVV10": {"on_each_member's_sign": {"agree": 2, "disagree": 0}, "on_each_pair's_order": {"agree": 0, "disagree": 1}, "mean_difference": 0.45, "mean_absolute_difference_as_percent_of_the_mean_size": 64.7, "mean_absolute_difference_in_changes_between_members_as_percent_of_their_mean_size": 436.4}}}, {"quantity": "the saddle's energy from the gas, in eV", "methods_and_checks": ["A model of a step in thermal atomic layer etching. Materials and reagents are varied systematically, so this pair needn't be a known or workable etch. A star marks what is bound to the surface. Each gas is the one written molecule, though some would condense or form dimers, as those of Al and Ga do strongly. Plane-wave PAW DFT on slabs in the DFT code, with no zero-point terms. A learned potential proposed the structures, r²SCAN+rVV10 converged them, and any other method is a single point on those. This sort missed our check against the temperatures at which chlorosilanes begin to exchange Cl for F on fluoride powders, which tests only an order. Over 14 cases, the path's highest point over the free reagent in r²SCAN+rVV10 put 16 of 22 like pairs (73%) in the measured order, where the mark was 75% and chance gives 50%. No other reagent or sort of surface was tested. Si(CH₃)₄, which doesn't react, lay above SiCl₄ on 5 of the 5 fluorides that have both values, where the mark was 5 of 6. No single step's measured barrier was found. RPBE has no dispersion term, so can put a state that dispersion binds, as it does a large adsorbed molecule, far too high. The methods' agreement is therefore also counted without it. A search with twice the effort and another seed led DFT to a highest saddle or a product over 0.1 eV lower in 8 of 28 repeated cases (by up to 1.19 eV), and to another sort of outcome in 3. On bare oxides alone, it found a lower one in 4 of 7. "], "members": [{"member": "LiF(100)", "note": "F* + SiF₃Cl → Cl* + SiF₄. Si goes to a bridging F that isn't bonded to that Li atom. In r²SCAN+rVV10 another proposed path, which wasn't followed, has a saddle 0.6 eV lower. Its own record lists a doubt.", "r²SCAN+rVV10": 0.23, "HSE06-D3(BJ)": 0.13, "rev-vdW-DF2": 0.52, "RPBE": 1.33, "ωB97M-V": 0.32}, {"member": "fluorinated wurtzite ZnO(10-10), with 11.9 F per nm²", "note": "F* + SiF₃Cl → Cl* + SiF₄. Si goes to a bridging F that isn't bonded to that Zn atom. The Si–F bond is already made at the path's start, so its saddle is only a later part's, and an earlier one may lie higher. The path starts after a move of one of the surface's F, whose barrier is unknown. It's on the prepared surface, which can rebuild to a lower form. Its own record lists a doubt. Its saddle is very loose, or another motion's.", "r²SCAN+rVV10": -0.53, "HSE06-D3(BJ)": -0.14, "rev-vdW-DF2": 0.2, "RPBE": 1.85, "ωB97M-V": -0.37}, {"member": "fluorinated β-Ga₂O₃(010), with 11.6 F per nm²", "note": "F* + SiF₃Cl → Cl* + SiF₄. Si goes to a terminal F that isn't bonded to that Ga atom. The Si–F bond forms before the path's start. A rough scan in DFT found no higher saddle on the way into that adduct. Once the gas had left, the ligand moved to another atom. It's on the prepared surface, which can rebuild to a lower form. Its own record lists a doubt.", "r²SCAN+rVV10": -0.47, "HSE06-D3(BJ)": -0.3, "rev-vdW-DF2": -0.12, "RPBE": 0.96, "ωB97M-V": -0.39}], "agreement": {"margin": 0.03, "all methods but RPBE": {"on_each_member's_sign": {"agree": 2, "disagree": 1}, "on_each_pair's_order": {"agree": 2, "disagree": 1}}, "all methods": {"on_each_member's_sign": {"agree": 1, "disagree": 2}, "on_each_pair's_order": {"agree": 1, "disagree": 2}}, "HSE06-D3(BJ) against r²SCAN+rVV10": {"on_each_member's_sign": {"agree": 3, "disagree": 0}, "on_each_pair's_order": {"agree": 2, "disagree": 1}, "mean_difference": 0.153, "mean_absolute_difference_as_percent_of_the_mean_size": 53.7, "mean_absolute_difference_in_changes_between_members_as_percent_of_their_mean_size": 64.5}, "rev-vdW-DF2 against r²SCAN+rVV10": {"on_each_member's_sign": {"agree": 2, "disagree": 1}, "on_each_pair's_order": {"agree": 2, "disagree": 1}, "mean_difference": 0.457, "mean_absolute_difference_as_percent_of_the_mean_size": 111.4, "mean_absolute_difference_in_changes_between_members_as_percent_of_their_mean_size": 57.9}, "ωB97M-V against r²SCAN+rVV10": {"on_each_member's_sign": {"agree": 3, "disagree": 0}, "on_each_pair's_order": {"agree": 2, "disagree": 0, "too_close_to_tell": 1}, "mean_difference": 0.11, "mean_absolute_difference_as_percent_of_the_mean_size": 26.8, "mean_absolute_difference_in_changes_between_members_as_percent_of_their_mean_size": 10.5}, "RPBE against r²SCAN+rVV10": {"on_each_member's_sign": {"agree": 1, "disagree": 2}, "on_each_pair's_order": {"agree": 1, "disagree": 2}, "mean_difference": 1.64, "mean_absolute_difference_as_percent_of_the_mean_size": 399.2, "mean_absolute_difference_in_changes_between_members_as_percent_of_their_mean_size": 168.4}}}, {"quantity": "the adsorption energy, in eV", "methods_and_checks": ["A model of a step in thermal atomic layer etching. Materials and reagents are varied systematically, so this pair needn't be a known or workable etch. A star marks what is bound to the surface. Each gas is the one written molecule, though some would condense or form dimers, as those of Al and Ga do strongly. Plane-wave PAW DFT on slabs in the DFT code, with no zero-point terms. A learned potential proposed the structures, r²SCAN+rVV10 converged them, and any other method is a single point on those. This sort missed our check against the temperatures at which chlorosilanes begin to exchange Cl for F on fluoride powders, which tests only an order. Over 14 cases, the path's highest point over the free reagent in r²SCAN+rVV10 put 16 of 22 like pairs (73%) in the measured order, where the mark was 75% and chance gives 50%. No other reagent or sort of surface was tested. Si(CH₃)₄, which doesn't react, lay above SiCl₄ on 5 of the 5 fluorides that have both values, where the mark was 5 of 6. No single step's measured barrier was found. RPBE has no dispersion term, so can put a state that dispersion binds, as it does a large adsorbed molecule, far too high. The methods' agreement is therefore also counted without it. A search with twice the effort and another seed led DFT to a highest saddle or a product over 0.1 eV lower in 8 of 28 repeated cases (by up to 1.19 eV), and to another sort of outcome in 3. On bare oxides alone, it found a lower one in 4 of 7. "], "members": [{"member": "LiF(100)", "note": "F* + SiF₃Cl → Cl* + SiF₄. The gas is bound as an adduct, by its Si to the surface's F. Its own record lists a doubt.", "r²SCAN+rVV10": -0.41, "HSE06-D3(BJ)": -0.49, "rev-vdW-DF2": -0.18, "RPBE": 0.48, "ωB97M-V": -0.33}, {"member": "fluorinated wurtzite ZnO(10-10), with 11.9 F per nm²", "note": "F* + SiF₃Cl → Cl* + SiF₄. The gas is bound as an adduct, by its Si to the surface's O. It's on the prepared surface, which can rebuild to a lower form. Its own record lists a doubt.", "r²SCAN+rVV10": -0.58, "HSE06-D3(BJ)": -0.22, "rev-vdW-DF2": 0.1, "RPBE": 1.69, "ωB97M-V": -0.43}, {"member": "fluorinated β-Ga₂O₃(010), with 11.6 F per nm²", "note": "F* + SiF₃Cl → Cl* + SiF₄. The gas is bound as an adduct, by its Si to the surface's F. Once the gas had left, the ligand moved to another atom. It's on the prepared surface, which can rebuild to a lower form. Its own record lists a doubt.", "r²SCAN+rVV10": -0.94, "HSE06-D3(BJ)": -0.78, "rev-vdW-DF2": -0.57, "RPBE": 0.44, "ωB97M-V": -0.87}], "agreement": {"margin": 0.03, "all methods but RPBE": {"on_each_member's_sign": {"agree": 2, "disagree": 1}, "on_each_pair's_order": {"agree": 2, "disagree": 1}}, "all methods": {"on_each_member's_sign": {"agree": 0, "disagree": 3}, "on_each_pair's_order": {"agree": 2, "disagree": 1}}, "HSE06-D3(BJ) against r²SCAN+rVV10": {"on_each_member's_sign": {"agree": 3, "disagree": 0}, "on_each_pair's_order": {"agree": 2, "disagree": 1}, "mean_difference": 0.147, "mean_absolute_difference_as_percent_of_the_mean_size": 31.1, "mean_absolute_difference_in_changes_between_members_as_percent_of_their_mean_size": 83.0}, "rev-vdW-DF2 against r²SCAN+rVV10": {"on_each_member's_sign": {"agree": 2, "disagree": 1}, "on_each_pair's_order": {"agree": 2, "disagree": 1}, "mean_difference": 0.427, "mean_absolute_difference_as_percent_of_the_mean_size": 66.3, "mean_absolute_difference_in_changes_between_members_as_percent_of_their_mean_size": 84.9}, "ωB97M-V against r²SCAN+rVV10": {"on_each_member's_sign": {"agree": 3, "disagree": 0}, "on_each_pair's_order": {"agree": 3, "disagree": 0}, "mean_difference": 0.1, "mean_absolute_difference_as_percent_of_the_mean_size": 15.5, "mean_absolute_difference_in_changes_between_members_as_percent_of_their_mean_size": 15.1}, "RPBE against r²SCAN+rVV10": {"on_each_member's_sign": {"agree": 0, "disagree": 3}, "on_each_pair's_order": {"agree": 2, "disagree": 1}, "mean_difference": 1.51, "mean_absolute_difference_as_percent_of_the_mean_size": 235.2, "mean_absolute_difference_in_changes_between_members_as_percent_of_their_mean_size": 260.4}}}, {"quantity": "the reaction energy, in eV", "methods_and_checks": ["A model of a step in thermal atomic layer etching. Materials and reagents are varied systematically, so this pair needn't be a known or workable etch. A star marks what is bound to the surface. Each gas is the one written molecule, though some would condense or form dimers, as those of Al and Ga do strongly. Plane-wave PAW DFT on slabs in the DFT code, with no zero-point terms. A learned potential proposed the structures, r²SCAN+rVV10 converged them, and any other method is a single point on those. This sort missed our check against the temperatures at which chlorosilanes begin to exchange Cl for F on fluoride powders, which tests only an order. Over 14 cases, the path's highest point over the free reagent in r²SCAN+rVV10 put 16 of 22 like pairs (73%) in the measured order, where the mark was 75% and chance gives 50%. No other reagent or sort of surface was tested. Si(CH₃)₄, which doesn't react, lay above SiCl₄ on 5 of the 5 fluorides that have both values, where the mark was 5 of 6. No single step's measured barrier was found. RPBE has no dispersion term, so can put a state that dispersion binds, as it does a large adsorbed molecule, far too high. The methods' agreement is therefore also counted without it. A search with twice the effort and another seed led DFT to a highest saddle or a product over 0.1 eV lower in 8 of 28 repeated cases (by up to 1.19 eV), and to another sort of outcome in 3. On bare oxides alone, it found a lower one in 4 of 7. "], "members": [{"member": "LiF(100)", "note": "F* + SiF₃Cl → Cl* + SiF₄. Its own record lists a doubt.", "r²SCAN+rVV10": -0.27, "HSE06-D3(BJ)": -0.39, "rev-vdW-DF2": -0.15, "RPBE": -0.02, "ωB97M-V": -0.29}, {"member": "fluorinated wurtzite ZnO(10-10), with 11.9 F per nm²", "note": "F* + SiF₃Cl → Cl* + SiF₄. It's on the prepared surface, which can rebuild to a lower form. The surface after is in the lowest form that was found with the ligand on that atom, and not the path's own. Its own record lists a doubt.", "r²SCAN+rVV10": -1.14, "rev-vdW-DF2": -1.06, "RPBE": -0.84, "HSE06-D3(BJ)": -1.19, "ωB97M-V": -1.12}, {"member": "fluorinated β-Ga₂O₃(010), with 11.6 F per nm²", "note": "F* + SiF₃Cl → Cl* + SiF₄. It's on the prepared surface, which can rebuild to a lower form. The surface after is in the lowest form that was found with the ligand on that atom, and not the path's own. Its own record lists a doubt.", "r²SCAN+rVV10": -0.94, "rev-vdW-DF2": -0.9, "RPBE": -0.69, "HSE06-D3(BJ)": -1.02, "ωB97M-V": -0.93}], "agreement": {"margin": 0.03, "all methods but RPBE": {"on_each_member's_sign": {"agree": 3, "disagree": 0}, "on_each_pair's_order": {"agree": 3, "disagree": 0}}, "all methods": {"on_each_member's_sign": {"agree": 2, "disagree": 0, "too_close_to_tell": 1}, "on_each_pair's_order": {"agree": 3, "disagree": 0}}, "HSE06-D3(BJ) against r²SCAN+rVV10": {"on_each_member's_sign": {"agree": 3, "disagree": 0}, "on_each_pair's_order": {"agree": 3, "disagree": 0}, "mean_difference": -0.0833, "mean_absolute_difference_as_percent_of_the_mean_size": 10.6, "mean_absolute_difference_in_changes_between_members_as_percent_of_their_mean_size": 8.0}, "rev-vdW-DF2 against r²SCAN+rVV10": {"on_each_member's_sign": {"agree": 3, "disagree": 0}, "on_each_pair's_order": {"agree": 3, "disagree": 0}, "mean_difference": 0.08, "mean_absolute_difference_as_percent_of_the_mean_size": 10.2, "mean_absolute_difference_in_changes_between_members_as_percent_of_their_mean_size": 9.2}, "ωB97M-V against r²SCAN+rVV10": {"on_each_member's_sign": {"agree": 3, "disagree": 0}, "on_each_pair's_order": {"agree": 3, "disagree": 0}, "mean_difference": 0.00333, "mean_absolute_difference_as_percent_of_the_mean_size": 2.1, "mean_absolute_difference_in_changes_between_members_as_percent_of_their_mean_size": 4.6}, "RPBE against r²SCAN+rVV10": {"on_each_member's_sign": {"agree": 2, "disagree": 0, "too_close_to_tell": 1}, "on_each_pair's_order": {"agree": 3, "disagree": 0}, "mean_difference": 0.267, "mean_absolute_difference_as_percent_of_the_mean_size": 34.0, "mean_absolute_difference_in_changes_between_members_as_percent_of_their_mean_size": 5.7}}}]}